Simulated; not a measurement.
{"step": "Ni(acac)2* → Ni(acac)* + acac*", "covered_by": "Cl*, 8 in the cell, or 5.2 a nm²", "abbreviations": {"acac": "acetylacetonate, C5H7O2"}, "face": "NiSi(111)", "about": "Part of a network of reactions for the thermal atomic layer deposition of NiSi on itself. The slab was cut from the crystal at rev-vdW-DF2's lattice (a = 5.156, b = 3.364, c = 5.600 Å), and is 8.2 Å thick, with its lowest 57% of atoms held and Ni and Si outermost. In rev-vdW-DF2 it had the lowest surface energy, by only 1 to 3%, of 39 endings of 9 low-index faces that aren't polar, each in its smallest cell, at chemical potentials midway between those of the film's equilibria with its two neighbouring solids. In rev-vdW-DF2's tests of this slab with Cl, CO and an adatom, a finer k-mesh than the energies' moved an energy of adsorption by up to 0.01 eV (0.8%), a wider cell (where the site was the same) by 0.009 eV (0.7%), and more held layers by 0.03 eV (2.3%), where the percentages are of those energies' mean size.", "method": "Plane-wave PAW DFT in our DFT code. rev-vdW-DF2 made the structures and vibrations, from starts that learned potentials proposed, and r²SCAN+rVV10, optB88-vdW and RPBE are single points on those structures. optB88-vdW is close kin to rev-vdW-DF2, so their agreement shows little. RPBE has no dispersion, so it binds large fragments too weakly, to the slab and to each other. A star marks what is adsorbed. Energies are electronic, with no zero-point energy unless they say so. PET-MAD ran with D3 dispersion. The slab is Ni56Si64, with its lowest 68 atoms held, in a cell of 1.54 nm² by 27.5 Å, with a dipole correction. Its k-mesh is 2×2 shifted for structures and 3×3 shifted for energies, which are extrapolated from a Gaussian smearing of 0.2 eV. Each energy had a search for lower electronic states. rev-vdW-DF2's also tested for a magnet, and the other methods have spin only where it found one. In a bond or a structure the slab's atoms are marked (s) and the layer's (l), and z is from the slab's highest atom under the layer alone. Atoms count as bonded within 1.22 times the sum of their covalent radii plus 0.1 Å, and hollows of different stacking aren't told apart. Wavenumbers are with the slab held still, so by the reduced mass the stretch of a bond to one of its atoms is too low, by up to about half where that atom is much the lighter. The layer is held still too, so the stretch of a heavy atom's bond to one of its light atoms can be several times too low. The layer's copies are spectators, and whatever the equation names is added to them. Every structure has that same count, which stay whole on the slab but are arranged anew, and its energy is taken against the layer alone, as its own search arranged it, which needn't be the lowest way. What is added can squeeze the spectators into the rest of a small cell, which can cost more than on a wide face at this coverage. Only a metal atom that is added, bare or in a complex, may bond to spectators, and not if one of its ligands is their like. Any other bond to one counts as another species, and so as another step. Whether such a layer would form, or last at a process's temperature, isn't tested here. Each reactant and product is at its lowest found, in a cell of its own with the whole layer. But Ni(acac)2* was sought by landing the free molecule, so a lower form may lie behind a barrier. A path may pass through such a form, and the values still count from the given one.", "the_layer_alone_in_rev-vdW-DF2": {"copies_by_their_bonds": {"Cl to 1 Si": 8}}, "search": "The learned potential PET-MAD began 32 scans, tried tops in 80 further arrangements of the spectators, and refined the lowest. DFT tried 3 of its lowest paths, and a lower one may exist. Moves between sites, of the spectators too, are taken to be faster than the step.", "known_errors": ["Against 15 barriers of small molecules on Ru, Rh, Ir and NiAl, derived from measurements (three are those of functionals that match molecular beams, one of them RPBE), the mean absolute error was 0.41 eV (46% of the mean size) in rev-vdW-DF2, 0.50 (55%) in r²SCAN+rVV10, 0.35 (39%) in optB88-vdW and 0.16 (18%) in RPBE. On average rev-vdW-DF2 put the 7 from the gas 0.56 eV (77%) too low, the 5 splittings on the surface 0.29 eV (31%) too low and the 3 recombinations 0.28 eV (22%) too high. In rev-vdW-DF2, 29 differences between them of over 0.2 eV (0.87 on average) were 58% off, and 86% had the right sign. So rev-vdW-DF2 missed our pass mark (0.2 eV and 25%, with differences under 50% off and 85% right in sign). RPBE met it. Trends between faces are barely tested. No measured case had a halogen, a precursor or a large ligand, or was on Mo or a silicide.", "In all 26 whole reactions that were checked against tabulated enthalpies (of metal halides, carbonyls and RuO₄), all four methods put the way from the gaseous precursor to the film too far uphill, by a mean 1.6 to 1.9 eV a molecule (47% to 57% of the mean size). Their spread doesn't show this error, and how it's shared among the steps is unknown.", "That check is of clean faces. Among spectators only two values were checked, water's binding among O on Ru and CO's barrier to burning among O on Rh (with 0.44 of a layer, against the measured 0.5), and the mean absolute error was 0.18 eV (20% of the mean size) in rev-vdW-DF2, 0.33 (37%) in r²SCAN+rVV10, 0.18 (21%) in optB88-vdW and 0.27 (30%) in RPBE. These are too few for a pass.", "A lower arrangement may exist. A fragment that is no step's reactant has seldom had such a start.", "Of 161 random states and tops on covered faces, a search twice as long from another seed found one lower by over 0.1 eV for 29 (18%), by 1.12 eV at most, and only a higher one for 25. It found one for 1 of the 2 that had none.", "In 14 random cases with no spin in the narrower cells, VASP's r²SCAN+rVV10 gave the saddles' heights over their two ends within 0.008 eV of this program's on average (1.0% of their mean size), and 0.04 eV at worst."], "outcome": "The top is a saddle that was converged on DFT's forces, with a negative curvature along its mode. DFT relaxations from its two sides gave the structures before and after it. Those could stop at 0.05 eV/Å, so either may be a shelf and no true minimum. The saddle's mode hardly changes the reacting Ni–O distance, so it's mainly another motion, such as a turn, a slide or an approach to the slab.", "top_above_the_reactants_eV": {"covered": {"rev-vdW-DF2": 0.41, "r²SCAN+rVV10": 0.42, "optB88-vdW": 0.33, "RPBE": 0.34, "range": "0.09 eV, 24% of their mean size (0.09 eV without RPBE)"}, "clean": {"rev-vdW-DF2": 0.05, "r²SCAN+rVV10": -0.23, "optB88-vdW": 0.07, "RPBE": 0.22}}, "top_above_the_free_molecule_eV": {"covered": {"rev-vdW-DF2": -0.84, "r²SCAN+rVV10": -1.18, "optB88-vdW": -1.11, "RPBE": 2.03, "range": "3.21 eV, 249% of their mean size (0.34 eV without RPBE)", "signs": "differ, but only by RPBE's"}, "clean": {"rev-vdW-DF2": -2.42, "r²SCAN+rVV10": -3.09, "optB88-vdW": -2.58, "RPBE": 0.21}}, "rates": {"about": "By transition-state theory, at kT/h over the highest in free energy of the top and the two sides, with no tunnelling, diffusion or count of equivalent paths. Where two fragments meet, a constant is per site, and is to be multiplied by both coverages. The adsorbate's atoms vibrate harmonically on a rigid slab, with imaginary modes and those under 50 cm⁻¹ raised to that, which understates the entropy of what is loosely bound. They leave out the layer's own vibrations and the entropy of its arrangements. The products apart have no energy here, so no rise to them is counted.", "°C": [200, 300, 400], "forward": {"rev-vdW-DF2_zero_point_change_to_the_top_eV": -0.07, "rev-vdW-DF2_prefactor_over_the_top_at_300_°C_per_s": "1.0e+13", "log10_rate_constant_per_s": {"rev-vdW-DF2": [9.3, 10.0, 10.5], "r²SCAN+rVV10": [9.2, 9.9, 10.5], "optB88-vdW": [10.1, 10.7, 11.1], "RPBE": [10.0, 10.6, 11.0], "range": [0.9, 0.8, 0.6], "range_without_RPBE": [0.9, 0.8, 0.6]}}, "from_the_gas": {"about": "Of an ideal gas that is trapped at every collision, and then either leaves or takes this step, on 15 sites a nm². It assumes a free way to where the path begins, which may be a ready hole in the layer, so the real chance may be orders of magnitude lower.", "collisions_per_site_and_s_at_10_Pa": [5000.0, 4600.0, 4200.0], "log10_chance_per_collision_if_the_way_in_is_free": {"rev-vdW-DF2": [-0.1, -0.7, -1.6], "r²SCAN+rVV10": [0.0, 0.0, -0.1], "optB88-vdW": [0.0, 0.0, -0.1], "RPBE": [-29.7, -25.9, -23.1], "range": [29.7, 25.9, 23.0], "range_without_RPBE": [0.1, 0.7, 1.5]}}}, "in_rev-vdW-DF2": {"apart": {"Ni(acac)2*": "C to 1 Si; O to 1 Si (×2); C to 1 Ni (×2)"}, "along_the_path": {"before": {"eV_against_the_top_on_the_structures_mesh": -0.12, "parting_Ni1–O15_Å": 2.07, "bonded": "Ni to 1 Si; C to 1 Ni; O to 1 Si (×2)"}, "top": {"eV_against_the_top_on_the_structures_mesh": 0.0, "parting_Ni1–O15_Å": 2.03, "bonded": "Ni to 1 Si; C to 1 Ni and 1 Si; O to 1 Si (×2)"}, "after": {"eV_against_the_top_on_the_structures_mesh": -0.49, "parting_Ni1–O15_Å": 3.11, "bonded": "Ni to 2 Ni and 1 Si; C to 1 Ni and 1 Si; O to 1 Si (×2)"}}, "at_the_top": {"bonds_to_the_slab_Å": {"Ni1–Si(s)": [2.22], "C6–Ni(s)": [2.13], "C6–Si(s)": [2.4], "O7–Si(s)": [1.68], "O15–Si(s)": [1.8]}, "own_bonds_Å": {"C2–C6": 1.52, "C6–O7": 1.48, "C6–C8": 1.47, "C8–C10": 1.35, "C10–C11": 1.49, "Ni1–O15": 2.03, "C10–O15": 1.4, "C16–C20": 1.5, "Ni1–O21": 1.88, "C20–O21": 1.29, "C20–C22": 1.4, "C22–C24": 1.41, "C24–C25": 1.5, "Ni1–O29": 1.92, "C24–O29": 1.28}, "bader_charge_e": -1.48, "bader_charges_e": {"Ni1": 0.69, "C2": 0.03, "C6": 0.24, "O7": -1.26, "C8": 0.0, "C10": 0.42, "C11": 0.04, "O15": -1.3, "C16": 0.03, "C20": 0.72, "O21": -1.08, "C22": -0.04, "C24": 0.76, "C25": 0.01, "O29": -1.1}, "work_function_eV": {"the_layer_alone": 5.55, "with_it": 4.58}, "moment_of_the_cell_μB": 0.71, "wavenumbers_cm-1": "69i 55 58 82 100 104 110 125 127 140 162 170 183 194 199 205 213 228 246 260 269 271 309 338 370 389 410 414 438 486 533 575 590 612 642 657 668 727 764 806 851 926 930 931 998 1004 1005 1008 1011 1013 1013 1031 1155 1176 1177 1258 1287 1340 1344 1350 1356 1369 1407 1410 1413 1417 1422 1429 1430 1431 1502 1522 1597 2908 2950 2951 2959 2982 3010 3015 3017 3034 3047 3049 3051 3053 3111", "to_the_nearest_spectators_Å": ["H3–Cl(l) 2.95", "H26–Cl(l) 3.04", "H26–Cl(l) 3.09"], "structure_Å": "Ni1 0.00 0.00 1.71; C2 3.05 -3.70 2.51; H3 3.98 -3.57 1.93; H4 3.22 -3.25 3.50; H5 2.87 -4.78 2.64; C6 1.86 -3.03 1.85; O7 2.19 -1.61 1.63; C8 0.66 -3.19 2.69; H9 0.76 -3.85 3.55; C10 -0.53 -2.55 2.57; C11 -1.59 -2.49 3.61; H12 -2.59 -2.40 3.16; H13 -1.55 -3.38 4.25; H14 -1.44 -1.60 4.25; O15 -0.81 -1.84 1.40; C16 2.71 2.44 3.69; H17 3.24 2.80 2.80; H18 2.59 3.26 4.41; H19 3.35 1.67 4.15; C20 1.39 1.82 3.33; O21 1.38 1.17 2.21; C22 0.30 1.97 4.19; H23 0.42 2.62 5.05; C24 -0.95 1.34 4.02; C25 -2.09 1.67 4.95; H26 -2.78 2.35 4.42; H27 -2.65 0.76 5.19; H28 -1.74 2.17 5.86; O29 -1.21 0.48 3.11; Si(s) 0.12 0.20 -0.50; Ni(s) 1.47 -3.70 -0.13; Si(s) 2.63 -1.70 0.01; Si(s) -0.57 -2.64 -0.19; Cl(l) 6.23 -5.48 1.98; Cl(l) -4.38 1.29 2.06; Cl(l) -2.21 4.01 1.87"}}, "notes": ["On the clean face, the reactants are still whole on both sides of the saddle, so it only changes how they're bound. ", "Where a top lies below the reactants or the products, the barrier is only the rise to the higher of those.", "In RPBE the reactant lies above the free molecule at this structure, so barriers and rates from that state mean little there."], "doubts": ["The barrier to getting through the layer from the gas has no estimate here, and may be what limits this step."], "run_times": ["a search for a fragment's layers with the learned potential PET-MAD (144 atoms): 4,273 s on 16 vCPUs (AMD EPYC).", "anneals by molecular dynamics, and relaxations with a learned potential, and not DFT (128 atoms): 38 s on one shared H100.", "relaxations with a learned potential, and not DFT (128 atoms): 1 s on one shared H100.", "rev-vdW-DF2 relaxation of a slab in our DFT code, 5 runs (128 atoms): 82 to 273 s each on 16 vCPUs (AMD EPYC, Intel Xeon).", "rev-vdW-DF2 single point on a slab in our DFT code, with a search for lower electronic states, 3 runs (128 atoms): 94 to 1,439 s each on 16 vCPUs (Intel Xeon).", "a search for a fragment's poses with the learned potential PET-MAD (149 atoms): 3,573 s on 16 vCPUs (AMD EPYC).", "a search for a step's saddles with the learned potential PET-MAD, 2 runs (149 to 157 atoms): 3,352 to 4,049 s each on 16 vCPUs (AMD EPYC).", "a search for a fragment's poses among spectators with the learned potential PET-MAD (157 atoms): 3,373 s on 16 vCPUs (Intel Xeon).", "rev-vdW-DF2 search for a saddle and its ends in our DFT code, with the learned potential PET-MAD choosing the steps (157 atoms): 4,075 s on 16 vCPUs (AMD EPYC).", "r²SCAN+rVV10 single point on a slab in our DFT code, with a search for lower electronic states (128 atoms): 222 s on 16 vCPUs (AMD EPYC).", "optB88-vdW single point on a slab in our DFT code, with a search for lower electronic states (128 atoms): 84 s on 16 vCPUs (AMD EPYC).", "RPBE single point on a slab in our DFT code, with a search for lower electronic states (128 atoms): 151 s on 16 vCPUs (Intel Xeon).", "rev-vdW-DF2 single point on a slab in our DFT code, with a search for lower electronic states (157 atoms): 265 s on 32 vCPUs (AMD EPYC).", "r²SCAN+rVV10 single point on a slab in our DFT code, with a search for lower electronic states (157 atoms): 489 s on 32 vCPUs (AMD EPYC).", "optB88-vdW single point on a slab in our DFT code, with a search for lower electronic states (157 atoms): 254 s on 32 vCPUs (AMD EPYC).", "RPBE single point on a slab in our DFT code, with a search for lower electronic states (157 atoms): 262 s on 32 vCPUs (AMD EPYC).", "rev-vdW-DF2 force constants of an adsorbate by finite differences in our DFT code, 5 runs (157 atoms): 1,536 to 5,200 s each on 16 vCPUs (AMD EPYC, Intel Xeon)."]}